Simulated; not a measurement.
{"formula": "Mg2Ir5AlP2", "space_group": "P4/mbm", "property": "orbital make-up of the electronic states", "method": {"name": "r²SCAN, with Löwdin's projections of the states", "program": "our DFT code", "known_error": "In our tests on 61 crystals, our DFT code and VASP agreed within 0.05 eV on a centre and 1 point on a share nine times in ten, but another choice of orbitals often changes a share by 10 to 60% of itself, and typically moves a centre by 0.1 eV, or by 0.3 for an early metal's d and 0.7 for a metal's p."}, "notes": ["Our DFT code projects the states on free atoms' orbitals, made orthogonal by Löwdin's method, and our own script averages over energy, so counts and shares are approximate.", "A shell's centre is the mean energy of the middle 80% of its filled states, over all its element's atoms, and its marks are the means around their 10% and 90% points. Its count includes its share of the bonds, so a formally empty shell has one too.", "Energies are from the Fermi level, and states are counted down to −12 eV, or −17 for Al 3p and P 3p. A shell may have gaps between its marks, so its centre is a mean and needn't be a level. Weight in a distant band can pull a mark far out, and the centre too.", "Densities of states are of both spins, and are converged to about 5%, except beside narrow peaks and in dips. Those at the Fermi level are averaged over about 0.1 eV, so beside a steep edge they take in its tail.", "The rest of the states lies in shells that aren't named, such as most elements' outer s, or in no orbital, as between the atoms. Most metals' empty p shells aren't projected on, so their neighbours' counts and shares take in part of that weight.", "These states are calculated without spin–orbit coupling, which would split Ir 5d."], "values": {"filled_shells": {"Ir 5d": {"electrons_per_atom": 8.1, "centre_eV": -3.44, "lower_mark_eV": -6.5, "upper_mark_eV": -1.3}, "Al 3p": {"electrons_per_atom": 2.4, "centre_eV": -4.2, "lower_mark_eV": -7.8, "upper_mark_eV": -1.1}, "P 3p": {"electrons_per_atom": 3.5, "centre_eV": -6.8, "lower_mark_eV": -8.9, "upper_mark_eV": -2.7}}, "states_at_the_fermi_level_per_eV_per_atom": 0.26, "mean_states_per_eV_per_atom_in_ranges_from_the_fermi_level": {"−1.5 to 0 eV": 0.48, "−0.3 to 0 eV": 0.28, "0 to 0.3 eV": 0.22, "0 to 1.5 eV": 0.37}, "shares_at_the_fermi_level_percent": {"Ir 5d": 52, "P 3p": 13, "Al 3p": 8, "the rest": 27}, "states_at_the_fermi_level_per_eV_per_atom_of_its_element": {"Ir 5d": 0.27, "Al 3p": 0.2, "P 3p": 0.16}}, "structure": {"cell": {"a": 9.292, "c": 3.367}, "sites": [["Mg", "4g", 0.1724, 0.6724, 0], ["Ir", "2c", 0, 0.5, 0.5], ["Ir", "8j", 0.0726, 0.2081, 0.5], ["Al", "2a", 0, 0, 0], ["P", "4g", 0.3706, 0.8706, 0]], "relaxed_in": "r²SCAN", "starting_structure": "a calculated one from the Alexandria database"}, "ground_state": {"method": "r²SCAN", "program": "our DFT code", "energy_above_hull_meV_per_atom": 95, "magnetic_order": "none"}, "notes_on_the_results": {"notes": ["Within 1.5 eV of the Fermi level the density of states, per eV and atom and averaged over about 0.1 eV, is highest (0.89) at −1.25 eV. Within 1.5 eV of the Fermi level it is lowest (0.21) at +0.30 eV."]}, "run_times": {"this_property": ["Our DFT code, r²SCAN single point with density of states (20 atoms, 176 k-points, 980-point k-mesh for the density of states): 47 s on 16 vCPUs (Intel Xeon)."]}}